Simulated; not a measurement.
{"formula": "Ti12NiAl3", "space_group": "P4/mmm", "property": "magnetic moments under pressure", "method": {"name": "r²SCAN, from cells of slightly less and more volume with the shape and atoms relaxed, at 0 K", "program": "dft", "known_error": "In our tests of r²SCAN on three strongly magnetic metals, the net moment's fall with pressure was within 12% of the measured one in two of them, but three times too small in YFe₂, and in 29 crystals whose d ln m/d ln V was 1 or more, another meta-GGA found no magnetic order in half, and typically differed by a factor of two in the rest."}, "caution": "Some of these results are doubtful; see the notes after them.", "values": {"log_moment_slope_with_log_volume": 6.96, "hydrostatic_bulk_modulus_GPa": 112}, "structure": {"cell": {"a": 4.02, "c": 16.074}, "sites": [["Ti", "1a", 0, 0, 0], ["Ti", "1b", 0, 0, 0.5], ["Ti", "2g", 0, 0, 0.2437], ["Ti", "4i", 0, 0.5, 0.1189], ["Ti", "4i", 0, 0.5, 0.3736], ["Ni", "1c", 0.5, 0.5, 0], ["Al", "1d", 0.5, 0.5, 0.5], ["Al", "2h", 0.5, 0.5, 0.2446]], "relaxed_in": "r²SCAN", "starting_structure": "a calculated one from the Alexandria database"}, "ground_state": {"method": "r²SCAN", "program": "dft", "energy_above_hull_meV_per_atom": 61, "magnetic_order": "antiferromagnetic"}, "notes_on_the_results": {"notes": ["With 2% less and more volume (steps of 0.02 in ln V), and the shape and atoms relaxed, in the same magnetic order, the pressure changes by +2.33 and −2.14 GPa, which is a bulk modulus of 112 GPa. Each 1% of volume changes a by 0.32% and c by 0.36%.", "The integral of the spin density's size, which is 0.35 μB per atom, changes by −14.05% when squeezed and by +13.79% when stretched, so d ln m/d ln V is 6.96.", "Its elastic constants didn't settle whether the structure is mechanically stable, and these results are for it with its symmetry kept.", "The remaining notes are on the crystal's structure and ground state.", "DFT often gives a metal weak moments that the real one lacks, so this one's may not be real."]}, "run_times": {"this_property": ["r²SCAN relaxation in a fixed cell, 6 runs (32 atoms, 180 k-points, spin-polarised): from 4.0 min (2 steps) to 7.6 min (4 steps) on 16 vCPUs (Intel Xeon), summing to 30 min."]}}